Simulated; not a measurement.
{"formula": "CsCu5S3", "space_group": "Pmma", "property": "quasiparticle band gap", "method": {"name": "G₀W₀ from r²SCAN with the DFT code's correction for the incomplete basis, without phonons or spin–orbit coupling, but for the values that name the coupling", "program": "The DFT code, with the basis correction from", "known_error": "In our tests on 40 compounds of Cu, G₀W₀ from r²SCAN with the basis correction and the self-energy's diagonal alone missed 26 measured band gaps by 0.3 eV on average (by 14% in the median) and by 0.8 at worst, and was too wide in 6 and too narrow in 20. It lay from 0.19 eV below to 0.78 eV above the 14 measured optical gaps, which excitons can lower, and differed from them by 7% in the median. Spin–orbit coupling was included in those tests."}, "notes": ["For the gap with spin–orbit coupling, each band edge is moved as the coupling moves it in r²SCAN.", "Coordinates of k are in the reciprocal axes of the conventional cell."], "structure": {"cell": {"a": 9.584, "b": 3.884, "c": 9.055}, "sites": [["Cs", "2e", 0.25, 0, 0.0566], ["Cu", "2f", 0.25, 0.5, 0.7124], ["Cu", "4i", 0.0807, 0, 0.6344], ["Cu", "4j", 0.1126, 0.5, 0.4241], ["S", "2e", 0.25, 0, 0.4535], ["S", "4j", 0.0294, 0.5, 0.7752]], "relaxed_in": "r²SCAN", "starting_structure": "a measured one from the Crystallography Open Database"}, "values": {"band_gap_eV": 1.19, "gap_type": "indirect, but nearly direct", "valence_top_at": "zone-boundary point k = (0, 0, 0.5)", "conduction_bottom_at": "Γ", "least_direct_gap_eV": 1.21, "least_direct_gap_at": "Γ", "numerical_error_eV": 0.25, "quasiparticle_weight_at_valence_top": 0.71, "quasiparticle_weight_at_conduction_bottom": 0.74, "gap_between_the_same_states_in_r²SCAN_eV": 0.57, "gap_between_the_same_states_with_bare_exchange_eV": 7.3, "band_gap_with_spin_orbit_eV": 1.19, "least_direct_gap_with_spin_orbit_eV": 1.2}, "measured": ["Measured: band gap 1.41 eV (UV-vis diffuse reflectance)."], "ground_state": {"method": "r²SCAN", "program": "dft", "energy_above_hull_meV_per_atom": 11, "band_gap_eV": 0.57, "magnetic_order": "none"}, "notes_on_the_results": {"notes": ["Other k-points, in another valley or along a flat band, lie so near an edge in energy that whether the gap is direct is too close to tell. Taken at face value, the valence band is 0.01 eV lower at Γ than at the zone-boundary point k = (0, 0, 0.5), and the conduction band is 0.03 eV higher at a point near k = (0, 0.23, 0) than at Γ.", "On 20 k-points, with the screening and the empty bands cut off at 100 eV, G₀W₀'s gap is an unconverged 0.90 eV between the final edge states. Extrapolating the mesh, from 8 and 20 points, changes that by +0.04 eV. The DFT code's own correction for the incomplete basis, taken from two further runs on that finer mesh, one without it and one with it and with the program's own choice of bands and screening cutoff, changes it by +0.25 eV. The numerical error is about ±0.25 eV, mostly from the basis. The basis's share of that error isn't measured for this crystal, but is taken as 40% of the correction, and at least 0.25 eV.", "The compact d levels of Cu converge very slowly with the basis in GW, so where they form a band edge, the gap rests on the DFT code's correction for that basis, and may be off by a few tenths of an eV.", "Spin–orbit coupling changes r²SCAN's gap by under 0.02 eV.", "As is usual, this G₀W₀ takes only the self-energy's diagonal, and linearises the quasiparticle equation. The weights Z are from the runs without the basis correction.", "The DFT code gives the quasiparticle levels and their correction for the basis, and our own scripts extrapolate them in k-points and interpolate them onto a denser mesh of k-points.", "The remaining notes are on the crystal's structure and ground state.", "An estimate puts this formula's other structure higher. It rests on a stored DFT result in the DFT code's r²SCAN+rVV10, shifted by a fit to the scale of the DFT code's r²SCAN. Only the shift depends on a structure that a learned potential relaxed."]}, "run_times": {"this_property": ["G₀W₀@r²SCAN quasiparticle energies with their ground state (18 atoms, 8 k-points, 887 bands, 100 eV screening cutoff): 76 s on 4 vCPUs (Intel Xeon).", "G₀W₀@r²SCAN quasiparticle energies with their ground state (18 atoms, 20 k-points, 887 bands, 100 eV screening cutoff): 47 s on 16 vCPUs (Intel Xeon).", "r²SCAN single point with band energies (18 atoms, 72 k-points, bands at 10 k-points): 30 s on 4 vCPUs (Intel Xeon).", "G₀W₀@r²SCAN quasiparticle energies without the basis correction, with their ground state (18 atoms, 20 k-points, 887 bands, 100 eV screening cutoff): 1.8 min on 4 vCPUs (Intel Xeon).", "G₀W₀@r²SCAN quasiparticle energies with the basis correction, with their ground state (18 atoms, 20 k-points, 577 bands, 100 eV screening cutoff): 2.0 min on 4 vCPUs (Intel Xeon).", "r²SCAN+SOC single point with band energies (18 atoms, 40 k-points, with a search for the band edges over many further k-points): 31 s on 16 vCPUs (Intel Xeon).", "Together these used 43 vCPU-minutes."]}}